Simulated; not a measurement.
{"formula": "Ba2Rh4InSn", "space_group": "P-3m1", "property": "orbital make-up of the electronic states", "method": {"name": "r²SCAN, with Löwdin's projections of the states", "program": "our DFT code", "known_error": "In our tests on 61 crystals, our DFT code and VASP agreed within 0.05 eV on a centre and 1 point on a share nine times in ten, but another choice of orbitals often changes a share by 10 to 60% of itself, and typically moves a centre by 0.1 eV, or by 0.3 for an early metal's d and 0.7 for a metal's p."}, "notes": ["Our DFT code projects the states on free atoms' orbitals, made orthogonal by Löwdin's method, and our own script averages over energy, so counts and shares are approximate.", "A shell's centre is the mean energy of the middle 80% of its filled states, over all its element's atoms, and its marks are the means around their 10% and 90% points. Its count includes its share of the bonds, so a formally empty shell has one too.", "Energies are from the Fermi level, and states are counted down to −12 eV, or −17 for Ba 5p, In 5s, In 5p, Sn 5s and Sn 5p. A shell may have gaps between its marks, so its centre is a mean and needn't be a level. Weight in a distant band can pull a mark far out, and the centre too.", "Densities of states are of both spins, and are converged to about 5%, except beside narrow peaks and in dips. Those at the Fermi level are averaged over about 0.1 eV, so beside a steep edge they take in its tail.", "The rest of the states lies in shells that aren't named, such as most elements' outer s, or in no orbital, as between the atoms. Most metals' empty p shells aren't projected on, so their neighbours' counts and shares take in part of that weight.", "The empty d shell of Ba is projected on for the shares, and not for the counts.", "The d shell of Ba is wide enough to take in part of the neighbours' states, so its weight at the Fermi level can be too high.", "These states are calculated without spin–orbit coupling, which would split Ba 5p, In 5p and Sn 5p."], "values": {"filled_shells": {"Ba 5p": {"electrons_per_atom": 6.0, "centre_eV": -13.52, "lower_mark_eV": -13.7, "upper_mark_eV": -13.3}, "Rh 4d": {"electrons_per_atom": 8.6, "centre_eV": -1.96, "lower_mark_eV": -3.7, "upper_mark_eV": -0.6}, "In 5s": {"electrons_per_atom": 1.3, "centre_eV": -6.08, "lower_mark_eV": -7.2, "upper_mark_eV": -2.4}, "In 5p": {"electrons_per_atom": 2.2, "centre_eV": -2.66, "lower_mark_eV": -4.8, "upper_mark_eV": -0.9}, "Sn 5s": {"electrons_per_atom": 1.5, "centre_eV": -7.81, "lower_mark_eV": -8.4, "upper_mark_eV": -4.3}, "Sn 5p": {"electrons_per_atom": 2.9, "centre_eV": -2.79, "lower_mark_eV": -4.4, "upper_mark_eV": -0.5}}, "states_at_the_fermi_level_per_eV_per_atom": 0.42, "mean_states_per_eV_per_atom_in_ranges_from_the_fermi_level": {"−1.5 to 0 eV": 1.32, "−0.3 to 0 eV": 0.52, "0 to 0.3 eV": 0.5, "0 to 1.5 eV": 0.59}, "shares_at_the_fermi_level_percent": {"Rh 4d": 68, "In 5p": 11, "Sn 5p": 7, "Ba 5d": 6, "In 5s": 1, "Sn 5s": 1, "the rest": 5}, "states_at_the_fermi_level_per_eV_per_atom_of_its_element": {"Ba 5d": 0.11, "Rh 4d": 0.57, "In 5s": 0.044, "In 5p": 0.37, "Sn 5s": 0.027, "Sn 5p": 0.24}}, "structure": {"cell": {"a": 4.595, "c": 11.189}, "sites": [["Ba", "2d", "1/3", "2/3", 0.2583], ["Rh", "2d", "1/3", "2/3", 0.5395], ["Rh", "2d", "1/3", "2/3", 0.9878], ["In", "1a", 0, 0, 0], ["Sn", "1b", 0, 0, 0.5]], "relaxed_in": "r²SCAN", "starting_structure": "a calculated one from the Open Quantum Materials Database"}, "ground_state": {"method": "r²SCAN", "program": "our DFT code", "energy_above_hull_meV_per_atom": 10, "magnetic_order": "none"}, "notes_on_the_results": {"notes": ["Within 1.5 eV of the Fermi level the density of states, per eV and atom and averaged over about 0.1 eV, is highest (2.11) at −0.55 eV. It stays above half of that from −1.73 to −0.38 eV, which reaches beyond those 1.5 eV. Within 1.5 eV of the Fermi level it is lowest (0.41) at −0.05 eV."]}, "run_times": {"this_property": ["Our DFT code, r²SCAN single point with density of states, 2 runs (8 atoms, 324 k-points, 1,734-point k-mesh for the density of states): 19 to 20 s each on 16 vCPUs (AMD EPYC).", "Of these, the runs added for the analysis of the shells (methods run: r²SCAN) used 5.3 vCPU-minutes.", "Of these, the runs added for the analysis of the Fermi level (methods run: r²SCAN) used 5.1 vCPU-minutes.", "A calculation may also rest on runs that weren't added for it."]}}